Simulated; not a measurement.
{"formula": "AgBiP2Se6", "space_group": "R-3", "property": "relaxed structure and ground state", "method": {"name": "r²SCAN+rVV10", "program": "dft", "spin_orbit_shift_from": {"band gap": "r²SCAN+rVV10+SOC", "formation energy": "r²SCAN+rVV10+SOC"}, "in_general": "The crystal is relaxed with density functional theory in a plane-wave PAW code, using r²SCAN+rVV10, with spin. That is r²SCAN, a meta-GGA functional, with the nonlocal rVV10 term for dispersion forces. DFT starts from a learned potential's guess (PET-MAD or PET-OMat) where that lies near the starting structure, and from the starting structure too where the guess goes far. A few collinear magnetic orders are tried wherever a moment survives, and the relaxation keeps the starting symmetry unless such an order lowers it. All this is at 0 K, for perfectly ordered crystals, without zero-point energy, spin–orbit coupling or a Hubbard U.", "caveats": ["The edges weren't searched for, so the gap with spin–orbit coupling may be narrower."]}, "structure": {"cell": {"a": 6.665, "c": 40.044}, "sites": [["Ag", "6c", 0, 0, 0.0932], ["Bi", "6c", 0, 0, 0.4125], ["P", "6c", 0, 0, 0.2223], ["P", "6c", 0, 0, 0.2789], ["Se", "18f", 0.0009, 0.3746, 0.6274], ["Se", "18f", 0.0113, 0.6475, 0.8716]], "relaxed_in": "r²SCAN+rVV10", "starting_structure": "a measured one from the Crystallography Open Database", "before_relaxation": {"space_group": "R-3", "cell": {"a": 6.652, "c": 39.615}, "sites": [["Ag", "6c", 0, 0, 0.0944], ["Bi", "6c", 0, 0, 0.412], ["P", "6c", 0, 0, 0.2221], ["P", "6c", 0, 0, 0.279], ["Se", "18f", 0.0012, 0.3761, 0.6278], ["Se", "18f", 0.0098, 0.6437, 0.8712]]}}, "values": {"volume_Å3_per_atom": 25.67, "density_g_per_cm3": 5.52, "formation_energy_eV_per_atom": -0.238, "cohesive_energy_eV_per_atom": 3.14, "band_gap_eV": 1.64, "least_direct_gap_eV": 1.67, "formation_energy_with_spin_orbit_eV_per_atom": -0.21, "band_gap_with_spin_orbit_eV": 1.28, "magnetic_order": "none"}, "measured": ["Measured at an unlisted temperature: a = 6.652 Å and c = 39.615 Å (Gave et al., Inorganic Chemistry, 2005; COD 4327327). The relaxed volume is 1.5% larger. In the measured cell, the relaxed fractional coordinates put every atom within 0.05 Å of its measured place."], "notes_on_the_results": {"notes": ["Relaxed AgBiP₂Se₆: space group R-3, 20 atoms in the primitive cell, 25.67 Å³ per atom, 5.52 g/cm³", "Neighbours: Ag has 6 Se (3 at 2.77 and 3 at 3.01 Å) [AgSe₆ octahedron, angles 74 to 98°]. Bi has 6 Se (3 at 2.95 and 3 at 2.96 Å) [BiSe₆ octahedron, angles 80 to 95°]. P1 has 3 Se at 2.20 Å and 1 P at 2.27 Å. P2 has 3 Se at 2.19 Å and 1 P at 2.27 Å. Se1 has 1 P at 2.19 Å, 1 Bi at 2.96 Å and 1 Ag at 3.01 Å. Se2 has 1 P at 2.20 Å, 1 Ag at 2.77 Å and 1 Bi at 2.95 Å. The shortest Ag–Bi distance is 3.89 Å.", "The strongest bonds, judged by their lengths, form layers, and the shortest contact between those is Se–Se at 3.77 Å.", "DFT ends in this structure both from the starting structure and from a learned potential's guess.", "Formation energy: −0.238 eV per atom, from fcc Ag (space group Fm-3m), rhombohedral Bi (space group R-3m), black P (space group Cmce; measured enthalpies usually start from red P or else from white P, which lies higher) and trigonal Se (space group P3_121).", "Magnetism: no moments survive from a start with parallel spins.", "Band gap (r²SCAN+rVV10): 1.64 eV, indirect, from a point near k = (0.03, 0.13, 0) to Γ. At their nearest, the two edges' k-points lie 0.17 Å⁻¹ apart. The least direct gap is 1.67 eV, at Γ. Here k is in the reciprocal axes of the conventional cell.", "Band gap in r²SCAN+rVV10, with spin–orbit coupling: 1.28 eV, against 1.64 eV without it. The edges weren't searched for, so the gap with it may be narrower. With it the least direct gap is 1.29 eV.", "In r²SCAN+rVV10 the coupling raises the formation energy by 0.028 eV per atom, to −0.210."]}, "run_times": {"this_calculation": ["r²SCAN+rVV10 single point, 2 runs (20 atoms, 25 k-points, spin-polarised): 7 to 9 s each on 16 vCPUs.", "r²SCAN+rVV10 single point (20 atoms, 16 k-points): 12 s on 4 vCPUs (AMD EPYC).", "r²SCAN+rVV10 relaxation, 3 runs (20 atoms): from 5 s (16 k-points, 4 steps) to 12 s (98 k-points, 2 steps) on 16 vCPUs (AMD EPYC), summing to 29 s.", "r²SCAN+rVV10 single point with band energies, 3 runs (20 atoms, 25 k-points): from 7 s (bands at 19 k-points) to 13 s (bands at 41 k-points) on 16 vCPUs (AMD EPYC), summing to 30 s.", "r²SCAN+rVV10+SOC single point with band energies (20 atoms, 16 k-points, bands at 9 k-points): 18 s on 16 vCPUs (AMD EPYC).", "Together these used 26 vCPU-minutes."]}}